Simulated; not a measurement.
{"formula": "MnC6O4N2H14Cl2", "space_group": "P2_1", "property": "a calculation that gave no result", "of": {"calculation": "magnetocrystalline anisotropy", "settings": {"functional": "r2SCAN", "self-consistent": false}}, "method": {"name": "magnetocrystalline anisotropy, for the crystal as relaxed in r²SCAN+rVV10", "program": "dft"}, "notes": ["The remaining notes are on the crystal's structure and ground state.", "Without a U, the gap in r²SCAN+rVV10 of a compound with moments on an open d shell can be several times too narrow.", "r²SCAN+rVV10 can choose the wrong magnetic order, or give one to a crystal that really has none."], "caution": "The crystal's structure or ground state is in some doubt; see the notes after the results.", "structure": {"cell": {"a": 6.235, "b": 11.425, "c": 8.156, "beta": 99.32}, "sites": [["N", "2a", 0.1287, 0, 0.3651], ["N", "2a", 0.391, 0.8729, 0.0588], ["H", "2a", -0.0133, 0.2209, 0.2044], ["H", "2a", 0.0283, 0.783, 0.5989], ["H", "2a", 0.0881, -0.0039, 0.2396], ["H", "2a", 0.173, 0.1319, 0.0141], ["H", "2a", 0.2583, 0.7858, 0.7583], ["H", "2a", 0.266, 0.9585, 0.4224], ["H", "2a", 0.2674, 0.5636, 0.7504], ["H", "2a", 0.2432, 0.9116, 0.0271], ["H", "2a", 0.266, 0.0708, 0.7111], ["H", "2a", 0.2562, 0.2564, 0.7871], ["H", "2a", 0.3223, 0.2541, 0.1031], ["H", "2a", 0.4155, 0.7124, 0.5496], ["H", "2a", 0.4539, 0.1168, 0.095], ["H", "2a", 0.5225, 0.9067, 0.0166], ["Mn", "2a", 0.2766, 0.549, 0.2881], ["C", "2a", 0.0054, 0.5512, 0.5485], ["C", "2a", 0.1184, 0.734, 0.7028], ["C", "2a", 0.1968, 0.6175, 0.6441], ["C", "2a", 0.3308, 0.1753, 0.0293], ["C", "2a", 0.3847, 0.2028, 0.8581], ["C", "2a", 0.4007, 0.768, 0.13], ["O", "2a", 0.0231, 0.0507, 0.6079], ["O", "2a", 0.2423, 0.7231, 0.1811], ["O", "2a", 0.3518, 0.6336, 0.5363], ["O", "2a", 0.4091, 0.0967, 0.7707], ["Cl", "2a", 0.1228, 0.4618, 0.0219], ["Cl", "2a", 0.421, 0.3721, 0.4465]], "relaxed_in": "r²SCAN+rVV10", "starting_structure": "a measured one from the Crystallography Open Database"}, "ground_state": {"method": "r²SCAN+rVV10", "program": "dft", "energy_above_hull_meV_per_atom": 132, "magnetic_order": "antiferromagnetic", "kind_of_order_is_decided_in_this_method": false}, "notes_on_the_results": {"notes": ["The anisotropy is not settled, since second variation comes out unstable, and self-consistent runs alone aren't made for an order of so low a symmetry. The finest k-mesh has 20 points, with a smearing of 0.05 eV. An unstable response may be the method's fault, or the calculated collinear order may be no minimum.", "The remaining notes are on the crystal's structure and ground state.", "The magnetic order is undecided, since the lowest states are too close to rank with confidence.", "The gap depends on the order: in r²SCAN+rVV10 and on the same k-points, another state, with a net moment of 5.0 μB per formula unit, has a gap that is 0.07 eV narrower."]}, "run_times": {"this_calculation": ["r²SCAN single point with force-theorem magnetic anisotropy, stopped by an error, 3 runs (58 atoms, 20 k-points, spin-polarised): 2.8 to 4.4 min each on 16 vCPUs (Intel Xeon), summing to 11 min.", "r²SCAN single point (58 atoms, 20 k-points, spin-polarised): 57 s on 16 vCPUs (Intel Xeon).", "pymatgen, Ewald sums of magnetic dipoles: 2 s on 4 vCPUs (AMD EPYC).", "Together these used 3.1 vCPU-hours."]}}